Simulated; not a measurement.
{"formula": "Y6FeGa2", "space_group": "P-62m", "property": "magnetic moments under pressure", "method": {"name": "r²SCAN, from cells of slightly less and more volume with the shape and atoms relaxed, at 0 K", "program": "dft", "known_error": "In our tests of r²SCAN on three strongly magnetic metals, the net moment's fall with pressure was within 12% of the measured one in two of them, but three times too small in YFe₂, and in 29 crystals whose d ln m/d ln V was 1 or more, another meta-GGA found no magnetic order in half, and typically differed by a factor of two in the rest."}, "notes": ["The remaining notes are on the crystal's structure and ground state.", "r²SCAN puts the magnetic metals Cr, Fe and Co too low in energy beside many of their compounds, so one that has been made can seem unstable, most of all where that element is among its competing phases.", "r²SCAN can give a metal moments that are too large, or that the real one lacks, and can choose the wrong order."], "caution": "The crystal's structure or ground state is in some doubt; see the notes after the results.", "structure": {"cell": {"a": 7.817, "c": 4.411}, "sites": [["Y", "3f", 0.4131, 0, 0], ["Y", "3g", 0.7497, 0, 0.5], ["Fe", "1a", 0, 0, 0], ["Ga", "2d", "1/3", "2/3", 0.5]], "relaxed_in": "r²SCAN", "starting_structure": "a calculated one from the Alexandria database"}, "values": {"log_moment_slope_with_log_volume": 0.63, "hydrostatic_bulk_modulus_GPa": 56.4}, "ground_state": {"method": "r²SCAN", "program": "dft", "energy_above_hull_meV_per_atom": 72, "magnetic_order": "antiferromagnetic"}, "notes_on_the_results": {"notes": ["With 2% less and more volume (steps of 0.02 in ln V), and the shape and atoms relaxed, in the same magnetic order, the pressure changes by +1.17 and −1.09 GPa, which is a bulk modulus of 56.4 GPa. Each 1% of volume changes a by 0.33% and c by 0.33%.", "The integral of the spin density's size, which is 0.70 μB per atom, changes by −1.32% when squeezed and by +1.19% when stretched, so d ln m/d ln V is 0.63.", "The remaining notes are on the crystal's structure and ground state.", "In its magnetic order, a distortion strains the crystal by up to 0.3%, which is averaged out in the structure that is given."]}, "run_times": {"this_property": ["r²SCAN relaxation in a fixed cell, 8 runs (18 atoms, 210 k-points, spin-polarised): from 54 s (1 step) to 2.7 min (3 steps) on 16 vCPUs (AMD EPYC), summing to 13 min."]}}